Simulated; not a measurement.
{"material": "amorphous Hf₂In₂O₇ on GaN", "family": "amorphous insulators on GaN and silicon carbide", "design": {"channel": "GaN", "host": "In", "guest": "Hf", "share": 0.5, "nitrogen": 0}, "what": "one cell of amorphous Hf₂In₂O₇", "formula": "Hf20In20O70", "method": "Quenched from the melt with the learned potential PET-MAD, which also gave the vibrations, and relaxed with its cell in r²SCAN (our DFT code). The gap with vibrations is from one snapshot, so its difference from the gap at rest is noisy. A gap is at Γ. It passes over one filled level for every 20 anions, and up to as many empty ones that are spread over fewer than ten atoms. The optical permittivity is from r²SCAN in VASP.", "check_against_measurements": {"summary": "Barriers for holes were compared with 18 photoemission values from three groups, mostly of simple oxides on GaN. A change of insulator within one group's values was 0.63 eV off, against 1.03 eV for predicting no change, but among the metal oxides alone it was hardly better than predicting no change. Barriers for electrons failed the same check (1.6 eV off, no better than no change), and oxynitrides, the interface's own dipole and the other properties are unchecked.", "properties": {"barrier for holes": {"bar": "missed, with an error in a change of 0.63 eV, where 0.5 was allowed and predicting no change gives 1.03", "least_change_taken_as_resolved": "0.65 eV"}}, "failed": {"barrier for electrons": "an error in a change of 1.63 eV, against a bar of 0.50 and 1.60 for predicting no change"}}, "known_limit": "Against 12 measured cases on GaN and SiC, ten of this method's conduction edges were within about 0.8 eV, as often high as low. MgO's was about 3 eV too low, and that of an oxide of Al and Ti 1.5 eV too high. So a change in the barrier for electrons between insulators was no better than predicting none.", "caveats": ["By our own rule, a cell is partly crystallised if its cations' strongest Bragg peak is over half a perfect crystal's. Glassy ones have 0.15 to 0.4 of it, and some lie between.", "The hybrid's gaps of these glasses can miss those of real films by about 2 eV either way. Silica's is 9.9 eV against a measured 8.9 (Afanas'ev and Stesmans, 2000), and MgO's barriers on GaN are 2.3 eV for holes and 0.1 for electrons, against a measured 1.2 and 2.8 (Supardan and colleagues, 2019)."], "quench_ps": 14.4, "partly_crystallised": false, "density_g_cm3": 8.127, "optical_permittivity_zz": 4.193, "gap_ev": {"r2scan": 2.709, "hse06": 3.714, "dielectric_dependent_pbe0": 4.345, "dielectric_dependent_pbe0_with_vibrations": 4.097}, "cations": {"Hf": {"anions_around": 6.7, "median_bond_angstrom": 2.114}, "In": {"anions_around": 5.5, "median_bond_angstrom": 2.158}}, "largest_force_left_ev_angstrom": 0.046, "structure_from_learned_potential": {"lattice_angstrom": [[11.242, 0.0, 0.0], [0.0, 11.242, 0.0], [0.0, 0.0, 11.242]], "sites_fractional": [["O", 0.8753, 0.2602, 0.5242], ["In", 0.2429, 0.1899, 0.2185], ["O", 0.0758, 0.1443, 0.2959], ["O", 0.3862, 0.5126, 0.1274], ["O", 0.2301, 0.6074, 0.3803], ["In", 0.919, 0.0993, 0.1834], ["In", 0.3814, 0.7438, 0.0411], ["In", 0.4433, 0.2021, 0.9197], ["In", 0.3947, 0.5372, 0.7348], ["O", 0.0082, 0.3835, 0.3923], ["Hf", 0.175, 0.725, 0.8513], ["O", 0.2082, 0.2847, 0.0678], ["O", 0.2301, 0.2212, 0.4848], ["O", 0.3831, 0.8259, 0.5698], ["O", 0.2723, 0.4043, 0.7135], ["O", 0.395, 0.7171, 0.2315], ["Hf", 0.243, 0.2251, 0.6784], ["O", 0.1052, 0.4102, 0.8974], ["O", 0.5411, 0.6264, 0.382], ["O", 0.5016, 0.8859, 0.1285], ["Hf", 0.5835, 0.7334, 0.2228], ["Hf", 0.7318, 0.5248, 0.7521], ["Hf", 0.5865, 0.4729, 0.4903], ["O", 0.639, 0.0793, 0.2963], ["O", 0.9926, 0.9101, 0.1968], ["O", 0.7506, 0.4504, 0.4135], ["O", 0.4113, 0.1707, 0.3009], ["Hf", 0.8958, 0.4594, 0.5207], ["O", 0.7124, 0.9063, 0.9136], ["O", 0.9192, 0.2586, 0.8983], ["In", 0.5426, 0.4884, 0.0057], ["Hf", 0.7887, 0.4538, 0.2337], ["O", 0.205, 0.7801, 0.0231], ["O", 0.7529, 0.1466, 0.7239], ["O", 0.5458, 0.8601, 0.3678], ["In", 0.1046, 0.5013, 0.2897], ["O", 0.0119, 0.5923, 0.5555], ["Hf", 0.7674, 0.2961, 0.9814], ["O", 0.7869, 0.472, 0.9137], ["O", 0.0443, 0.1018, 0.0458], ["Hf", 0.7393, 0.1868, 0.434], ["O", 0.2354, 0.639, 0.6826], ["O", 0.0676, 0.8248, 0.5705], ["O", 0.712, 0.6113, 0.2069], ["In", 0.7201, 0.9691, 0.7042], ["Hf", 0.3807, 0.5344, 0.3079], ["Hf", 0.7264, 0.93, 0.3803], ["Hf", 0.0898, 0.965, 0.6951], ["O", 0.5855, 0.2681, 0.4783], ["O", 0.2656, 0.0127, 0.1575], ["O", 0.0774, 0.3126, 0.6296], ["In", 0.888, 0.7418, 0.2115], ["O", 0.5129, 0.3913, 0.3101], ["Hf", 0.3929, 0.9324, 0.7234], ["In", 0.122, 0.935, 0.063], ["O", 0.8877, 0.8832, 0.695], ["O", 0.5224, 0.1475, 0.0755], ["O", 0.8924, 0.3863, 0.1041], ["O", 0.0467, 0.8837, 0.8781], ["O", 0.0623, 0.128, 0.7713], ["O", 0.4235, 0.8265, 0.8724], ["O", 0.8624, 0.0572, 0.3566], ["O", 0.4064, 0.3822, 0.9339], ["In", 0.913, 0.2373, 0.7136], ["Hf", 0.0547, 0.2216, 0.4601], ["O", 0.2275, 0.862, 0.757], ["O", 0.0358, 0.0583, 0.5392], ["O", 0.1221, 0.5313, 0.1084], ["O", 0.0261, 0.6293, 0.8277], ["O", 0.5571, 0.5633, 0.8335], ["In", 0.1036, 0.4926, 0.7083], ["O", 0.8999, 0.8181, 0.3964], ["Hf", 0.5736, 0.2341, 0.2243], ["In", 0.5959, 0.7573, 0.8647], ["O", 0.5584, 0.6767, 0.0417], ["O", 0.7286, 0.8551, 0.2074], ["In", 0.6431, 0.9941, 0.073], ["O", 0.493, 0.0763, 0.7848], ["O", 0.72, 0.806, 0.5163], ["O", 0.4133, 0.2397, 0.6204], ["O", 0.2217, 0.8771, 0.3808], ["In", 0.049, 0.9441, 0.3848], ["O", 0.2584, 0.0429, 0.6561], ["O", 0.2674, 0.3789, 0.3032], ["Hf", 0.2547, 0.4528, 0.0142], ["O", 0.6909, 0.0371, 0.5235], ["In", 0.3717, 0.913, 0.2754], ["O", 0.2994, 0.6011, 0.9075], ["O", 0.4045, 0.4595, 0.4891], ["O", 0.9293, 0.5735, 0.282], ["O", 0.7581, 0.6986, 0.7938], ["O", 0.7858, 0.5961, 0.5832], ["In", 0.2218, 0.7351, 0.5153], ["Hf", 0.5451, 0.7624, 0.5298], ["In", 0.8802, 0.8035, 0.8862], ["Hf", 0.8942, 0.7465, 0.5653], ["O", 0.6222, 0.2813, 0.8776], ["Hf", 0.3925, 0.2871, 0.4419], ["O", 0.8845, 0.4265, 0.6993], ["O", 0.7743, 0.13, 0.0717], ["O", 0.5704, 0.861, 0.6904], ["O", 0.9105, 0.698, 0.0352], ["O", 0.5294, 0.6081, 0.6126], ["In", 0.5864, 0.2282, 0.6934], ["Hf", 0.098, 0.2246, 0.9312], ["O", 0.7518, 0.273, 0.2764], ["O", 0.6487, 0.3779, 0.1096], ["In", 0.9652, 0.5219, 0.9876], ["O", 0.6362, 0.406, 0.6525], ["O", 0.2638, 0.1877, 0.8581]]}, "structure_after_r2scan": {"lattice_angstrom": [[11.127, -0.049, -0.123], [-0.049, 11.204, 0.019], [-0.123, 0.019, 11.452]], "sites_fractional": [["O", 0.8738, 0.261, 0.5274], ["In", 0.2414, 0.1888, 0.2156], ["O", 0.0763, 0.1478, 0.2968], ["O", 0.3906, 0.5076, 0.1294], ["O", 0.2315, 0.6033, 0.3808], ["In", 0.9201, 0.1013, 0.186], ["In", 0.3824, 0.7496, 0.0408], ["In", 0.4429, 0.2027, 0.9189], ["In", 0.3971, 0.5401, 0.7381], ["O", 0.0011, 0.3837, 0.3898], ["Hf", 0.1769, 0.7272, 0.8519], ["O", 0.2166, 0.2799, 0.0624], ["O", 0.2289, 0.2237, 0.486], ["O", 0.3803, 0.8248, 0.57], ["O", 0.2754, 0.4053, 0.7146], ["O", 0.3936, 0.7137, 0.2293], ["Hf", 0.2453, 0.2273, 0.6761], ["O", 0.1055, 0.4071, 0.898], ["O", 0.5421, 0.6266, 0.3842], ["O", 0.4985, 0.8862, 0.1312], ["Hf", 0.582, 0.7315, 0.2234], ["Hf", 0.7356, 0.5273, 0.7535], ["Hf", 0.591, 0.4749, 0.4932], ["O", 0.6375, 0.0809, 0.2966], ["O", 0.9906, 0.9112, 0.1983], ["O", 0.7531, 0.4525, 0.4133], ["O", 0.4106, 0.1686, 0.3014], ["Hf", 0.8984, 0.4587, 0.5232], ["O", 0.7134, 0.903, 0.9231], ["O", 0.9166, 0.2548, 0.898], ["In", 0.5463, 0.4933, 0.0078], ["Hf", 0.7914, 0.4529, 0.2356], ["O", 0.2037, 0.7798, 0.0225], ["O", 0.7519, 0.143, 0.7185], ["O", 0.544, 0.8589, 0.3677], ["In", 0.1042, 0.4975, 0.287], ["O", 0.0143, 0.5943, 0.5555], ["Hf", 0.7691, 0.2953, 0.9833], ["O", 0.7895, 0.4722, 0.9136], ["O", 0.0437, 0.1029, 0.0478], ["Hf", 0.7368, 0.1902, 0.4331], ["O", 0.2356, 0.6397, 0.6871], ["O", 0.0681, 0.826, 0.567], ["O", 0.709, 0.6082, 0.208], ["In", 0.7235, 0.9662, 0.6878], ["Hf", 0.3817, 0.5319, 0.3065], ["Hf", 0.7256, 0.9312, 0.3791], ["Hf", 0.0862, 0.9664, 0.6923], ["O", 0.587, 0.2724, 0.4816], ["O", 0.2614, 0.0092, 0.1609], ["O", 0.0775, 0.3138, 0.626], ["In", 0.8867, 0.7437, 0.2094], ["O", 0.5124, 0.3878, 0.3084], ["Hf", 0.3906, 0.9329, 0.7218], ["In", 0.1166, 0.9324, 0.064], ["O", 0.8926, 0.8846, 0.6913], ["O", 0.5189, 0.1454, 0.0747], ["O", 0.8942, 0.3858, 0.1068], ["O", 0.047, 0.8846, 0.8797], ["O", 0.0586, 0.1277, 0.7695], ["O", 0.4212, 0.8264, 0.8702], ["O", 0.8636, 0.0597, 0.3577], ["O", 0.4106, 0.3841, 0.9341], ["In", 0.9117, 0.2388, 0.7149], ["Hf", 0.0524, 0.2217, 0.459], ["O", 0.2239, 0.8642, 0.7556], ["O", 0.0349, 0.0588, 0.537], ["O", 0.1263, 0.5272, 0.1084], ["O", 0.0271, 0.6293, 0.8309], ["O", 0.5612, 0.5657, 0.835], ["In", 0.1031, 0.4912, 0.7155], ["O", 0.8961, 0.8172, 0.3965], ["Hf", 0.5711, 0.2338, 0.2208], ["In", 0.5964, 0.7597, 0.8649], ["O", 0.5591, 0.6803, 0.0421], ["O", 0.7265, 0.8555, 0.2098], ["In", 0.6414, 0.9922, 0.0727], ["O", 0.4882, 0.0776, 0.7848], ["O", 0.7195, 0.8113, 0.5216], ["O", 0.4152, 0.2402, 0.618], ["O", 0.2201, 0.8716, 0.3808], ["In", 0.0491, 0.9431, 0.386], ["O", 0.2571, 0.0443, 0.6537], ["O", 0.2643, 0.3759, 0.3003], ["Hf", 0.2592, 0.4517, 0.0142], ["O", 0.6874, 0.0386, 0.517], ["In", 0.3689, 0.91, 0.2769], ["O", 0.3009, 0.6016, 0.91], ["O", 0.4077, 0.4567, 0.4838], ["O", 0.9325, 0.5762, 0.2761], ["O", 0.7593, 0.7029, 0.7904], ["O", 0.7843, 0.5943, 0.5827], ["In", 0.2177, 0.7282, 0.5161], ["Hf", 0.5419, 0.7632, 0.5297], ["In", 0.8796, 0.8056, 0.8891], ["Hf", 0.894, 0.7473, 0.5637], ["O", 0.6247, 0.277, 0.8776], ["Hf", 0.394, 0.2845, 0.4404], ["O", 0.8909, 0.4296, 0.7018], ["O", 0.7722, 0.1315, 0.0761], ["O", 0.5695, 0.8624, 0.69], ["O", 0.9097, 0.6991, 0.0363], ["O", 0.5294, 0.6086, 0.613], ["In", 0.5866, 0.2283, 0.6968], ["Hf", 0.0984, 0.2213, 0.9295], ["O", 0.7506, 0.274, 0.2774], ["O", 0.6499, 0.3769, 0.1086], ["In", 0.9679, 0.5237, 0.9913], ["O", 0.6385, 0.4074, 0.6557], ["O", 0.2628, 0.1881, 0.8537]]}, "run_times": ["r²SCAN and HSE06 on the channel's crystal in our DFT code (4 atoms): 11 s on 16 vCPUs (Intel Xeon).", "melt, quench and vibrations of the glass with PET-MAD, 6 runs (110 atoms): 1,872 to 2,342 s each on 4 vCPUs (AMD EPYC).", "r²SCAN relaxation of the glass in our DFT code, 6 runs (110 atoms): 226 to 699 s each on 16 vCPUs (Intel Xeon).", "levels of the glass in our DFT code, once with HSE06 and twice with dielectric-dependent PBE0, 6 runs (110 atoms): 588 to 1,916 s each on 16 vCPUs (AMD EPYC, Intel Xeon).", "melt and quench of the insulator on the channel with PET-MAD, 10 runs (287 atoms): 1,020 to 1,874 s each on 16 vCPUs (AMD EPYC, Intel Xeon).", "r²SCAN relaxation of the stack in our DFT code, 10 runs (377 atoms): 454 to 1,909 s each on 16 vCPUs (Intel Xeon)."]}